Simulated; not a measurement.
{"formula": "Co(OH)2", "space_group": "C2/m", "property": "effective masses", "method": {"name": "r²SCAN+U+rVV10 without spin–orbit coupling or phonons, as the bare bands' conductivity masses, averaged over each edge's carriers at 300 K", "program": "The DFT code and BoltzTraP2 26.3.1", "known_error": "We have no test on magnets, whose masses depend strongly on the functional and the U."}, "notes": ["The layers lie in the ab plane.", "A carrier's mass is the harmonic mean over directions.", "The distance to the next band is the least at one k-point, among the states within 0.1 eV of the edge.", "The moments are held in their order, which a real crystal may have lost at 300 K. Another order, even of nearly the same energy, can halve or double a heavy mass.", "Values are capped at 50 mₑ. A heavier mass is only rough, and the interpolation's noise can make it far too light.", "These masses can depend strongly on the U, and with the same U two codes differed by a quarter in one of our tests. Real carriers in such a crystal may hop as small polarons, which are left out.", "The remaining notes are on the crystal's structure and ground state.", "In our tests on oxides, the gap in r²SCAN with a U missed measured ones by 0.5 eV on average, and was about as often too wide as too narrow.", "r²SCAN+U+rVV10 can choose the wrong magnetic order, or give one to a crystal that really has none."], "structure": {"cell": {"a": 5.472, "b": 3.15, "c": 5.116, "beta": 112.54}, "sites": [["Co", "2a", 0, 0, 0], ["O", "4i", 0.259, 0, 0.7773], ["H", "4i", 0.1918, 0, 0.5736]], "relaxed_in": "r²SCAN+U+rVV10 (U = 2.3 eV on Co)", "starting_structure": "a calculated one from the Materials Project"}, "values": {"electron_mass_mₑ": 0.44, "electron_masses_by_direction_mₑ": {"at 3° from a": 0.4, "along b": 0.45, "at 3° from the normal to the ab plane": 0.47}, "electron_mass_within_layers_mₑ": 0.42, "electron_density_of_states_mass_mₑ": 0.43, "effective_density_of_conduction_states_at_300_K_per_cm3": 7.1e+18, "distance_to_the_next_conduction_band_of_its_spin_eV": 0.26, "hole_mass_mₑ": 2.0, "hole_masses_by_direction_mₑ": {"along b": 0.8, "along a": 3.8, "normal to the ab plane": "over 50"}, "hole_mass_within_layers_mₑ": 1.3, "hole_density_of_states_mass_mₑ": 3.4, "effective_density_of_valence_states_at_300_K_per_cm3": 1.6e+20, "distance_to_the_next_valence_band_of_its_spin_eV": 0.13}, "ground_state": {"method": "r²SCAN+U+rVV10", "program": "dft", "energy_above_hull_meV_per_atom": 12, "magnetic_order": "antiferromagnetic"}, "notes_on_the_results": {"notes": ["Holes: 0.80 mₑ along b, 3.78 along a and 170 normal to the ab plane, with a harmonic mean of 1.97. Within the layers the mass runs from 0.80 mₑ along b to 3.78 along a, with a harmonic mean of 1.32. Their density-of-states mass, with all bands and valleys, is 3.39 mₑ. At the edge's own wavevector, the next band of its spin lies 0.23 eV lower. Among the states within 0.1 eV of the edge, that vertical distance falls to about 0.13 eV.", "The magnetic cell is twice as large as the crystal's primitive cell. That folds the bands, so the next band can be the same one, brought from another wavevector.", "The remaining notes are on the crystal's structure and ground state.", "The crystal lies 12 meV per atom above another structure of this formula, in space group C2/m too but with its atoms arranged differently."]}, "run_times": {"this_property": ["r²SCAN+U+rVV10 single point with band energies, 5 runs (10 atoms, 480 k-points, spin-polarised): from 9 s (bands at 189 k-points) to 16 s (bands at 279 k-points) on 16 vCPUs (Intel Xeon), summing to 66 s.", "BoltzTraP2, band interpolation and Boltzmann transport (10 atoms, 10 bands, 695 irreducible k-points): 19 s on 4 vCPUs (AMD EPYC).", "Together these used 19 vCPU-minutes."]}}